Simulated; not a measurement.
{"formula": "BaMgSiSe4", "space_group": "P2_1/m", "property": "Bader charges", "method": {"name": "r²SCAN+rVV10, with Bader's analysis of the density", "program": "our DFT code", "known_error": "In our tests on over 100 crystals, our DFT code's and VASP's mean charges of an element differed by 0.01 e in the median, and by about 0.3 e at most, in perchlorates, where our DFT code's match a calculation with all the electrons."}, "notes": ["Sites are numbered by element in the order of the structure's list, and are given only where an element's atoms differ by 0.05 e or more.", "A Bader charge is not an oxidation state: in a salt it's usually smaller, and in an alloy it also counts how the atoms share the space.", "Our own script averages the atoms' charges, and gives any maximum of the density on a bond between two like atoms of a non-metal or metalloid to those atoms.", "The remaining notes are on the crystal's structure and ground state.", "The gap in r²SCAN+rVV10 is typically 20 to 30% too narrow, by our tests."], "caution": "The crystal's structure or ground state is in some doubt; see the notes after the results.", "structure": {"cell": {"a": 6.295, "b": 7.102, "c": 8.673, "beta": 105.83}, "sites": [["Ba", "2e", 0.2366, 0.25, 0.0633], ["Mg", "2e", 0.1715, 0.25, 0.5174], ["Si", "2e", 0.7807, 0.25, 0.6833], ["Se", "2e", 0.538, 0.25, 0.441], ["Se", "2e", 0.6572, 0.25, 0.903], ["Se", "4f", 0.0309, 0.0071, 0.7139]], "relaxed_in": "r²SCAN+rVV10", "starting_structure": "a calculated one from the Alexandria database"}, "values": {"mean_charges_e": {"Ba": 1.5, "Mg": 1.67, "Si": 2.25, "Se": -1.36}, "charges_of_unlike_sites_e": {"Se1": -1.35, "Se2": -1.32, "Se3": -1.38}, "mean_basin_volumes_Å3": {"Ba": 27.8, "Mg": 6.8, "Si": 7.9, "Se": 36.0}}, "ground_state": {"method": "r²SCAN+rVV10", "program": "our DFT code", "energy_above_hull_meV_per_atom": 78, "magnetic_order": "none"}, "notes_on_the_results": {"notes": ["The remaining notes are on the crystal's structure and ground state.", "Another structure of this formula, one from our own calculations in space group Ama2, lies 67 meV per atom below the crystal."]}, "run_times": {"this_property": ["Our DFT code, r²SCAN+rVV10 single point with Bader charges (14 atoms, 120 k-points): 16 s on 16 vCPUs (AMD EPYC)."]}}